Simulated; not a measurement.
{"fragment": "BH3", "formula": "BH3", "covered_by": "O*, 12 in the cell, or 10.7 a nm²", "face": "Mo(110)", "about": "Part of a network of reactions for the thermal atomic layer deposition of Mo on itself. The slab was cut from the crystal at rev-vdW-DF2's lattice (a = 3.149 Å), and is 6.7 Å thick, with its lowest 50% of atoms held. In rev-vdW-DF2's tests of this slab with Cl, CO and an adatom, a finer k-mesh than the energies' moved an energy of adsorption by up to 0.03 eV (1.5%), a wider cell (where the site was the same) by 0.02 eV (0.8%), and more held layers by 0.02 eV (0.9%), where the percentages are of those energies' mean size. ", "method": "Plane-wave PAW DFT in our DFT code. rev-vdW-DF2 made the structures and vibrations, from starts that learned potentials proposed, and r²SCAN+rVV10, optB88-vdW and RPBE are single points on those structures. optB88-vdW is close kin to rev-vdW-DF2, so their agreement shows little. RPBE has no dispersion, so it binds large fragments too weakly, to the slab and to each other. A star marks what is adsorbed. Energies are electronic, with no zero-point energy unless they say so. PET-MAD ran with D3 dispersion. The slab is Mo64, with its lowest 32 atoms held, in a cell of 1.12 nm² by 22.5 Å, with a dipole correction. Its k-mesh is 2×2 shifted for structures and 3×3 for energies, which are extrapolated from a Gaussian smearing of 0.2 eV. Each energy had a search for lower electronic states. rev-vdW-DF2's also tested for a magnet, and the other methods have spin only where it found one. In a bond or a structure the slab's atoms are marked (s) and the layer's (l), and z is from the slab's highest atom under the layer alone. Atoms count as bonded within 1.22 times the sum of their covalent radii plus 0.1 Å, and hollows of different stacking aren't told apart. Wavenumbers are with the slab held still, so by the reduced mass the stretch of a bond to one of its atoms is too low, by up to about half where that atom is much the lighter. The layer is held still too, so the stretch of a heavy atom's bond to one of its light atoms can be several times too low. The layer's copies are spectators, and whatever the equation names is added to them. Every structure has that same count, which stay whole on the slab but are arranged anew, and its energy is taken against the layer alone, as its own search arranged it, which needn't be the lowest way. What is added can squeeze the spectators into the rest of a small cell, which can cost more than on a wide face at this coverage. Only a metal atom that is added, bare or in a complex, may bond to spectators, and not if one of its ligands is their like. Any other bond to one counts as another species, and so as another step. Whether such a layer would form, or last at a process's temperature, isn't tested here.", "the_layer_alone_in_rev-vdW-DF2": {"copies_by_their_bonds": {"O to 3 Mo": 11, "O to 4 Mo": 1}}, "known_errors": ["Against 9 binding energies of H, O and small molecules on Ru, Rh and Ir, derived from measurements, the mean absolute error was 0.33 eV (29% of the mean size) in rev-vdW-DF2, 0.49 (43%) in r²SCAN+rVV10, 0.33 (29%) in optB88-vdW and 0.29 (25%) in RPBE. In rev-vdW-DF2, all of them were too strong. RPBE's error is mostly that of NH₃ and two alkanes, which it binds too weakly or not at all. In rev-vdW-DF2, 7 differences between them of over 0.2 eV (0.61 on average) were 25% off, and 100% had the right sign. So rev-vdW-DF2 missed our pass mark (0.2 eV and 25%, with differences under 50% off and 85% right in sign). Trends between faces are barely tested. No measured case had a halogen, a precursor or a large ligand, or was on Mo or a compound.", "That check is of clean faces. Among spectators only two values were checked, water's binding among O on Ru and CO's barrier to burning among O on Rh (with 0.44 of a layer, against the measured 0.5), and the mean absolute error was 0.18 eV (20% of the mean size) in rev-vdW-DF2, 0.33 (37%) in r²SCAN+rVV10, 0.18 (21%) in optB88-vdW and 0.27 (30%) in RPBE. These are too few for a pass.", "A lower arrangement may exist. A fragment that is no step's reactant has seldom had such a start.", "Of 161 random states and tops on covered faces, a search twice as long from another seed found one lower by over 0.1 eV for 29 (18%), by 1.12 eV at most, and only a higher one for 25. It found one for 1 of the 2 that had none.", "In 14 random cases with no spin in the narrower cells, VASP's r²SCAN+rVV10 gave the saddles' heights over their two ends within 0.008 eV of this program's on average (1.0% of their mean size), and 0.04 eV at worst."], "search": "The learned potential PET-MAD relaxed 72 starts, and then 48 changes to the lowest. Some were set aside, as it bonded to a spectator (20 starts). Another learned potential relaxed the lowest again. DFT relaxed 6 of the proposed structures. The given state is from one that was taken from the path of a step.", "reaction": "BH3(g) → BH3*", "its_energy_eV": {"covered": {"rev-vdW-DF2": -2.22, "r²SCAN+rVV10": -2.41, "optB88-vdW": -1.99, "RPBE": -1.64, "range": "0.77 eV, 37% of their mean size (0.42 eV without RPBE)", "signs": "agree"}, "clean": {"rev-vdW-DF2": -2.97, "r²SCAN+rVV10": -3.18, "optB88-vdW": -2.81, "RPBE": -2.44}}, "rise_from_the_clean_face_eV": {"rev-vdW-DF2": 0.75, "r²SCAN+rVV10": 0.77, "optB88-vdW": 0.82, "RPBE": 0.8, "range": "0.07 eV, 9% of their mean size (0.07 eV without RPBE)", "signs": "agree"}, "in_rev-vdW-DF2": {"bonded": "B to 4 Mo; H to 1 Mo; H to 2 Mo", "bonded_on_the_clean_face": "B to 3 Mo; H to 1 Mo (×3)", "bonds_to_the_slab_Å": {"B1–Mo(s)": [2.3, 2.36, 2.51, 2.81], "H2–Mo(s)": [1.92], "H3–Mo(s)": [1.99, 2.13]}, "own_bonds_Å": {"B1–H2": 1.3, "B1–H3": 1.37, "B1–H4": 1.21}, "bader_charge_e": -0.63, "bader_charges_e": {"B1": 0.8, "H2": -0.49, "H3": -0.46, "H4": -0.47}, "work_function_eV": {"the_layer_alone": 5.94, "with_it": 6.16}, "wavenumbers_cm-1": "238 335 392 425 535 726 959 1144 1331 1467 1847 2509", "to_the_nearest_spectators_Å": ["H3–O(l) 2.83", "B1–O(l) 3.09", "B1–O(l) 3.22"], "structure_Å": "B1 0.00 0.00 1.49; H2 -0.31 -1.25 1.62; H3 1.36 0.11 1.41; H4 -0.22 0.47 2.57; Mo(s) 1.90 -1.20 -0.20; Mo(s) 1.08 1.34 -0.13; Mo(s) -0.77 -1.30 -0.25; Mo(s) -1.59 1.25 0.00; O(l) 3.12 -2.09 1.08; O(l) -3.04 0.32 1.09; O(l) -1.28 2.93 1.10"}, "run_times": ["a search for a fragment's layers with the learned potential PET-MAD (89 atoms): 1,288 s on 16 vCPUs (AMD EPYC).", "anneals by molecular dynamics, and relaxations with a learned potential, and not DFT (76 atoms): 125 s on one shared H100.", "relaxations with a learned potential, and not DFT, 2 runs (76 to 80 atoms): 2 s each on one shared H100.", "rev-vdW-DF2 relaxation of a slab in our DFT code, 11 runs (76 to 80 atoms): 29 to 485 s each on 16 vCPUs (AMD EPYC, Intel Xeon).", "rev-vdW-DF2 single point on a slab in our DFT code, with a search for lower electronic states, 3 runs (76 to 80 atoms): 17 to 839 s each on 16 vCPUs (AMD EPYC, Intel Xeon).", "a search for a fragment's poses with the learned potential PET-MAD (68 atoms): 85 s on 16 vCPUs (AMD EPYC).", "a search for a fragment's poses among spectators with the learned potential PET-MAD (80 atoms): 246 s on 16 vCPUs (AMD EPYC).", "r²SCAN+rVV10 single point on a slab in our DFT code, with a search for lower electronic states, 2 runs (76 to 80 atoms): 117 to 206 s each on 16 vCPUs (AMD EPYC).", "optB88-vdW single point on a slab in our DFT code, with a search for lower electronic states, 2 runs (76 to 80 atoms): 35 to 82 s each on 16 vCPUs (AMD EPYC).", "RPBE single point on a slab in our DFT code, with a search for lower electronic states, 2 runs (76 to 80 atoms): 31 to 97 s each on 16 vCPUs (AMD EPYC, Intel Xeon).", "rev-vdW-DF2 force constants of an adsorbate by finite differences in our DFT code (80 atoms): 293 s on 16 vCPUs (AMD EPYC)."]}